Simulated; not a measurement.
{"formula": "La5Si3N", "space_group": "I4/mcm", "property": "plasma frequency and Fermi velocity", "method": {"name": "r²SCAN", "program": "The DFT code and BoltzTraP2 26.3.1", "known_error": "In our tests on 28 metals, its plasma frequencies missed the measured ones by 13% in the median and were mostly too high, most of all in the magnets Fe and FeSn, at 1.7 and 2.6 times the measured."}, "notes": ["BoltzTraP2 interpolated the bands from 114 irreducible k-points. The sums over the Fermi surface are at 300 K, without spin–orbit coupling. The plasma frequency is Drude's, unscreened. All electrons are taken to have one mean free path λ, which isn't calculated. Correlations that make electrons heavier are left out.", "These are the figures of the magnetic order that is given, and can change much with that order.", "The remaining notes are on the crystal's structure and ground state.", "r²SCAN can give a metal moments that are too large, or that the real one lacks, and can choose the wrong order."], "values": {"plasma_frequency_eV": 1.48, "rms_fermi_velocity_1e5_m_per_s": 1.89, "resistivity_times_mean_free_path_1e-16_ohm_m2": 46.0, "lowest_plasma_frequency_eV": 1.2, "highest_plasma_frequency_eV": 1.6, "resistivity_times_mean_free_path_along_best_axis_1e-16_ohm_m2": 39.1, "resistivity_times_mean_free_path_along_worst_axis_1e-16_ohm_m2": 71.3, "spin_polarisation_of_current_percent": 55}, "structure": {"cell": {"a": 8.077, "c": 14.627}, "sites": [["La", "4c", 0, 0, 0], ["La", "16l", 0.163, 0.663, 0.1506], ["Si", "4a", 0, 0, 0.25], ["Si", "8h", 0.389, 0.889, 0], ["N", "4b", 0, 0.5, 0.25]], "relaxed_in": "r²SCAN", "starting_structure": "a calculated one from the Alexandria database"}, "ground_state": {"method": "r²SCAN", "program": "dft", "energy_above_hull_meV_per_atom": 20, "magnetic_order": "ferromagnetic"}, "notes_on_the_results": {"notes": ["The plasma frequency is 1.60 eV in the ab plane and 1.20 along c, with a root mean square of 1.48.", "The resistivity times λ is 39.1 × 10⁻¹⁶ Ω m² in the ab plane and 71.3 along c, with a harmonic mean of 46.0.", "The mean plasma frequency is 1.30 eV for the majority spin and 0.70 eV for the minority spin, which add in squares. In these sums the two spins have 0.48 and 0.14 states per eV and atom, with root-mean-square velocities of 1.89 and 1.92 × 10⁵ m/s. With one relaxation time, the current's spin polarisation is 55%, in favour of the majority spin."]}, "run_times": {"this_property": ["r²SCAN single point with band energies, 5 runs (18 atoms, 200 k-points, spin-polarised): from 33 s (bands at 22 k-points) to 2.2 min (bands at 320 k-points) on 16 vCPUs (AMD EPYC), summing to 6.2 min.", "BoltzTraP2, band interpolation and Boltzmann transport, 3 runs (18 atoms): from 4 s (17 bands, 50 irreducible k-points) to 6 s (18 bands, 114 irreducible k-points) on 4 vCPUs (AMD EPYC), summing to 15 s.", "Together these used 1.7 vCPU-hours."]}}